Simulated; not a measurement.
{"formula": "Y2NiAg3", "space_group": "Pmm2", "property": "electric field gradients and quadrupole couplings", "method": {"name": "r²SCAN", "program": "our DFT code", "known_error": "In our tests on 74 crystals, 83 quadrupole couplings of various elements lay typically 10% from the measured ones, and within 25% four times in five, though small ones can be far off."}, "notes": ["The gradients are for atoms at rest. Vzz is the tensor's principal value of largest size. A coupling is the size of eQVzz/h, for the isotope's tabulated quadrupole moment Q (Stone, IAEA, INDC(NDS)-0833, 2021). A site's number counts its element's sites in the structure's order.", "The gradient at Ni is less sure than the known error says. In our repeats of gradients over 0.3 × 10²¹ V/m² that passed our other checks, our DFT code's and VASP's sizes differed by over a quarter at 17 of 48 sites of Ni and 12 of 44 of Ir, against 4% of all others."], "caution": "Some of these results are doubtful; see the notes after them.", "structure": {"cell": {"a": 3.48, "b": 4.58, "c": 7.87}, "sites": [["Y", "1a", 0, 0, 0], ["Y", "1b", 0, 0.5, 0.4456], ["Ni", "1c", 0.5, 0, 0.2925], ["Ag", "1c", 0.5, 0, 0.619], ["Ag", "1d", 0.5, 0.5, 0.1393], ["Ag", "1d", 0.5, 0.5, 0.7979]], "relaxed_in": "r²SCAN", "starting_structure": "a guess, made by putting other elements into a known structure and scaling its cell"}, "values": {"sites": {"Y1": {"Vzz_1e21_V_per_m2": -1.22, "asymmetry": 0.06}, "Y2": {"Vzz_1e21_V_per_m2": -1.34, "asymmetry": 0.78}, "Ni": {"Vzz_1e21_V_per_m2": 3.81, "asymmetry": 0.93, "Vzz_axis": "along a", "isotope": "61Ni", "quadrupole_coupling_size_MHz": 14.9, "highest_NQR_line_MHz": 8.47}, "Ag1": {"Vzz_1e21_V_per_m2": 9.7, "asymmetry": 0.13}, "Ag2": {"Vzz_1e21_V_per_m2": 13.3, "asymmetry": 0.58}, "Ag3": {"Vzz_1e21_V_per_m2": 8.99, "asymmetry": 0.2}}}, "ground_state": {"method": "r²SCAN", "program": "our DFT code", "energy_above_hull_meV_per_atom": 112, "magnetic_order": "none"}, "notes_on_the_results": {"notes": ["By Löwdin's projections, Ni's d orbitals hold 8.95 electrons, and dxy + dx²−y² − (dxz + dyz)/2 − dz² is −0.03, with z along the axis of Vzz. These counts move charge from anions to cations, so they compare only between sites with like neighbours, and to about 0.03 electron. A positive imbalance makes Vzz more positive, but uneven p orbitals, which aren't counted, often outweigh it.", "At Y1, Y2, Ag1, Ag2 and Ag3, a coarser mesh of k-points may change the gradient by up to a quarter, or by 0.04 × 10²¹ V/m² where it is small.", "Where the asymmetry is near 1, Vzz's sign and axis say little."]}, "run_times": {"this_property": ["Our DFT code, r²SCAN single point with electric field gradients (6 atoms, 3,094 k-points): 41 s on 16 vCPUs (AMD EPYC).", "Our DFT code, r²SCAN single point with electric field gradients (6 atoms, 1,512 k-points): 76 s on 4 vCPUs (AMD EPYC).", "Our DFT code, r²SCAN single point (6 atoms, 720 k-points): 53 s on 4 vCPUs (AMD EPYC).", "Together these used 20 vCPU-minutes."]}}